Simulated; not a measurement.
{"formula": "Fe2Rh4InGa", "space_group": "P4/mmm", "property": "relaxed structure and formation energy", "method": {"name": "r²SCAN", "program": "dft", "known_error": "On magnetic metals in our tests, it missed measured formation enthalpies by 0.08 eV per atom and volumes by 2% on average. Its competing phases and elements may have used any of our builds. Put on one zero, their energies agreed within 0.13 meV per atom in nine of ten, but about one magnetic run in fifty ended in another state."}, "notes": ["A learned potential took the relaxation's first steps, and DFT finished it. No distortion of lower symmetry was looked for, except any that an order of spins or orbitals brings, so the crystal may be unstable against one.", "The hull is built from a list of measured and predicted phases of these elements, in the same method. Most of those were relaxed by a learned potential and then loosely by DFT, which in a few left the potential's cell as it was.", "In our tests the cohesive energies of 22 transition metals missed by 0.4 eV per atom on average, and a compound carries its elements' errors in proportion.", "The states at the Fermi level are averaged over about 0.1 eV.", "A label such as Fe1 counts that element's sites, in the structure's order.", "Our list of phases has no other structure of this formula, so none was compared.", "r²SCAN puts the magnetic metals Cr, Fe and Co too low in energy beside many of their compounds, so one that has been made can seem unstable, most of all where that element is among its competing phases. In our tests, the formation energies of CoSb, Co₂P, Zr₂Co, HfCo₂, FeGe, FeSi and Cr₃Si lay about 0.1 to 0.2 eV per atom above measured ones, but those of Pt's alloys with Cr or Fe (CrPt₃, FePt, FePt₃ and Fe₃Pt) lay about as far below.", "r²SCAN can give a metal moments that are too large, or that the real one lacks, and can choose the wrong order."], "structure": {"cell": {"a": 4.227, "c": 6.348}, "sites": [["Fe", "1a", 0, 0, 0], ["Fe", "1d", 0.5, 0.5, 0.5], ["Rh", "4i", 0, 0.5, 0.2348], ["In", "1b", 0, 0, 0.5], ["Ga", "1c", 0.5, 0.5, 0]], "relaxed_in": "r²SCAN", "before_relaxation": {"source": "a calculated one from the Open Quantum Materials Database", "space_group": "P4/mmm", "cell": {"a": 4.243, "c": 6.455}, "sites": [["Fe", "1a", 0, 0, 0], ["Fe", "1d", 0.5, 0.5, 0.5], ["Rh", "4i", 0, 0.5, 0.2344], ["In", "1b", 0, 0, 0.5], ["Ga", "1c", 0.5, 0.5, 0]]}}, "values": {"formation_energy_eV_per_atom": -0.456, "energy_above_hull_meV_per_atom": 6, "cohesive_energy_eV_per_atom": 5.0, "band_gap_eV": 0.0, "states_at_fermi_level_per_eV_per_atom": 0.41, "unenhanced_sommerfeld_coefficient_mJ_per_K2_per_mol_of_atoms": 0.98, "density_g_per_cm3": 10.37, "volume_Å3_per_atom": 14.17, "magnetic_order": "ferromagnetic", "kind_of_order_is_decided_in_this_method": true, "net_moment_μB_per_formula_unit": 8.95, "dimensions_of_bonding": 3, "is_polar": false, "nearest_neighbours_Å": {"Fe–Rh": 2.59, "Rh–Ga": 2.59, "Rh–In": 2.7}, "neighbours": {"Fe1": "8 Rh at 2.59 Å and 4 Ga at 2.99 Å", "Fe2": "8 Rh at 2.70 Å and 4 In at 2.99 Å", "Rh": "4 Fe (2 at 2.59 and 2 at 2.70 Å), 2 Ga at 2.59 Å, 2 In at 2.70 Å and 5 Rh (1 at 2.98 and 4 at 2.99 Å)", "In": "8 Rh at 2.70 Å and 4 Fe at 2.99 Å", "Ga": "8 Rh at 2.59 Å and 4 Fe at 2.99 Å"}, "lowest_mixture_of_other_formulas": [{"formula": "Rh2FeGa", "space_group": "Fm-3m", "share_of_atoms": 0.5, "formation_energy_eV_per_atom": -0.548, "structure_is_from": "the Materials Project"}, {"formula": "FeRh", "space_group": "Pm-3m", "share_of_atoms": 0.25, "formation_energy_eV_per_atom": -0.235, "structure_is_from": "the Materials Project"}, {"formula": "RhIn", "space_group": "Pm-3m", "share_of_atoms": 0.25, "formation_energy_eV_per_atom": -0.515, "structure_is_from": "the Materials Project"}], "energy_above_that_mixture_meV_per_atom": 6}, "notes_on_the_results": {"notes": ["The formation energy is relative to ferromagnetic bcc Fe, fcc Rh, tetragonal In and α-Ga."]}, "run_times": {"relaxation_and_ground_state": ["The learned potential PET-OMat, first guess at the structure, which DFT may not use (8 atoms): 10 s on 4 vCPUs (AMD EPYC).", "r²SCAN single point, 11 runs: from 7 s (8 atoms, 294 k-points, light settings) to 29 s (16 atoms, 144 k-points, spin-polarised, light settings) on 4 vCPUs (AMD EPYC), summing to 2.9 min.", "r²SCAN single point, 8 runs (spin-polarised): from 11 s (16 atoms, 144 k-points, light settings) to 38 s (32 atoms, 96 k-points, light settings) on 16 vCPUs (AMD EPYC), summing to 2.6 min.", "r²SCAN relaxation, 4 runs (spin-polarised): from 12 s (8 atoms, 810 k-points, 4 steps) to 36 s (16 atoms, 192 k-points, 6 steps) on 16 vCPUs, summing to 95 s.", "r²SCAN single point with band energies (8 atoms, 810 k-points, bands at 186 k-points, spin-polarised): 16 s on 16 vCPUs (AMD EPYC).", "Together these used 84 vCPU-minutes."]}}